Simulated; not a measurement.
{"formula": "MgCu3Zn3", "space_group": "P6_3/m", "property": "orbital make-up of the electronic states", "method": {"name": "r²SCAN, with Löwdin's projections of the states", "program": "our DFT code", "known_error": "In our tests on 61 crystals, our DFT code and VASP agreed within 0.05 eV on a centre and 1 point on a share nine times in ten, but another choice of orbitals often changes a share by 10 to 60% of itself, and typically moves a centre by 0.1 eV, or by 0.3 for an early metal's d and 0.7 for a metal's p."}, "notes": ["Our DFT code projects the states on free atoms' orbitals, made orthogonal by Löwdin's method, and our own script averages over energy, so counts and shares are approximate.", "A shell's centre is the mean energy of the middle 80% of its filled states, over all its element's atoms, and its marks are the means around their 10% and 90% points. Its count includes its share of the bonds, so a formally empty shell has one too.", "In our tests against measurement (in arXiv:1505.05245 and arXiv:2007.11150), r²SCAN put the d states of Zn and Cd 1.6 to 3.2 eV too high.", "Energies are from the Fermi level, and states are counted down to −12 eV, or −17 for Zn 3d. A shell may have gaps between its marks, so its centre is a mean and needn't be a level. Weight in a distant band can pull a mark far out, and the centre too.", "Densities of states are of both spins, and are converged to about 5%, except beside narrow peaks and in dips. Those at the Fermi level are averaged over about 0.1 eV, so beside a steep edge they take in its tail."], "caution": "Some of these results are doubtful; see the notes after them.", "values": {"filled_shells": {"Cu 3d": {"electrons_per_atom": 9.8, "centre_eV": -3.35, "lower_mark_eV": -4.3, "upper_mark_eV": -2.5}, "Zn 3d": {"electrons_per_atom": 10.0, "centre_eV": -7.78, "lower_mark_eV": -8.3, "upper_mark_eV": -7.3}}, "states_at_the_fermi_level_per_eV_per_atom": 0.27, "mean_states_per_eV_per_atom_in_ranges_from_the_fermi_level": {"−1.5 to 0 eV": 0.28, "−0.3 to 0 eV": 0.27, "0 to 0.3 eV": 0.25, "0 to 1.5 eV": 0.23}, "shares_at_the_fermi_level_percent": {"Cu 3d": 12, "Zn 3d": 1, "the rest": 87}, "states_at_the_fermi_level_per_eV_per_atom_of_its_element": {"Cu 3d": 0.075, "Zn 3d": 0.007}}, "structure": {"cell": {"a": 7.087, "c": 4.284}, "sites": [["Mg", "2c", "1/3", "2/3", 0.25], ["Cu", "6h", 0.4694, 0.0897, 0.25], ["Zn", "6h", 0.0236, 0.7887, 0.25]], "relaxed_in": "r²SCAN", "starting_structure": "a calculated one from the Alexandria database"}, "ground_state": {"method": "r²SCAN", "program": "our DFT code", "energy_above_hull_meV_per_atom": 66, "magnetic_order": "none"}, "notes_on_the_results": {"notes": ["Within 1.5 eV of the Fermi level the density of states, per eV and atom and averaged over about 0.1 eV, is highest (0.33) at the lower end of that range. Within 1.5 eV of the Fermi level it is lowest (0.19) at +1.45 eV.", "The rest of the states lies in shells that aren't named, such as most elements' outer s, or in no orbital, as between the atoms. At the Fermi level it is so large that the named shells are a poor description. Most metals' empty p shells aren't projected on, so their neighbours' counts and shares take in part of that weight."]}, "run_times": {"this_property": ["Our DFT code, r²SCAN single point with density of states (14 atoms, 288 k-points, 1,815-point k-mesh for the density of states): 31 s on 16 vCPUs (Intel Xeon)."]}}